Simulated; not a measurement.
{"formula": "KClO4", "space_group": "Pnma", "property": "the electronic and static permittivities, Born charges and optical vibrations at Γ", "method": {"name": "the dielectric response, starting from the crystal as relaxed in r²SCAN", "program": "our DFT code", "run_in": "r²SCAN", "as_run": ["Our DFT code calculated the response to a field and the vibrations at Γ by perturbation theory in r²SCAN, for the relaxed crystal."], "by_quantity": ["birefringence: r²SCAN, of the electrons alone, at long wavelengths; in size", "refractive index: r²SCAN, of the electrons alone, at long wavelengths"], "in_general": "Perturbation theory gives the electronic permittivity and, except in most magnets, the Born charges. Where it can't take the ground state's functional, another stands in. Harmonic vibrations give the ions' part. Against measurements, r²SCAN's electronic permittivity was typically 5% off (HSE06's 2%), at worst 31% high or 66% low, and the top frequency 3%. Across 120 crystals, r²SCAN's static permittivity was typically 4% off below 20, and 21% above. Our DFT code gives the electrons' response and force constants. A repeat uses VASP. Our own scripts take slopes where runs give only forces or Berry phases, impose symmetry and sum rules, find the modes, and apply Gonze and Lee's formulas."}, "notes": ["Our DFT code calculated the response to a field and the vibrations at Γ by perturbation theory in r²SCAN, for the relaxed crystal."], "values": {"electronic_permittivity": 2.2, "static_permittivity": 5.8, "refractive_index": 1.482, "birefringence": 0.004, "lowest_optical_vibration_at_Γ_in_cm⁻¹": 50, "highest_vibration_at_Γ_without_the_longitudinal_shift_in_cm⁻¹": 1194, "highest_vibration_at_Γ_with_the_longitudinal_shift_in_cm⁻¹": 1204}, "structure": {"cell": {"a": 8.788, "b": 5.636, "c": 7.238}, "sites": [["K", "4c", 0.1807, 0.25, 0.1593], ["Cl", "4c", 0.0701, 0.25, 0.6874], ["O", "4c", 0.1951, 0.25, 0.5571], ["O", "4c", 0.4264, 0.25, 0.9084], ["O", "8d", 0.0809, 0.0406, 0.8041]], "relaxed_in": "r²SCAN", "starting_structure": "a measured one from the Crystallography Open Database"}, "notes_on_the_results": {"notes": ["Electronic permittivity ε∞, with the ions held: 2.19 along a, 2.20 along b and 2.19 along c, with a mean of 2.20. Well below the gap and above the vibrations, the mean gives a refractive index of 1.482, and the birefringence is 0.004.", "Born charges in e, as means over directions: K +1.24, Cl +3.25, O1 −1.10 (principal values −1.80, −0.77 and −0.75), O2 −1.09 (principal values −1.88, −0.72 and −0.67), O3 −1.15 (principal values −1.90, −0.79 and −0.76).", "Static permittivity, with the ions free and the cell held: 5.15 along a, 7.04 along b and 5.29 along c, with a mean of 5.83. Of the 3.63 that the ions add to the mean, 1.08 comes from the vibration at 63 cm⁻¹ (kinetic energy 68% O and 28% K), 0.42 from that at 148 cm⁻¹ (59% K and 33% O) and 0.39 from that at 61 cm⁻¹ (83% O and 12% K). The polar vibrations' mean frequency, weighted by what each adds and taken over inverse squares, is 83 cm⁻¹.", "Optical vibrations at Γ, without the longitudinal shift, run from 50 to 1194 cm⁻¹, and number 69. The lowest one's kinetic energy is 68% O, 20% Cl and 12% K, and the highest one's 56% O and 44% Cl. With the field that a long polar wave brings, the highest frequency in any direction is 1204 cm⁻¹."]}, "run_times": {"this_calculation": ["Our DFT code, r²SCAN DFPT Γ-point phonons, permittivity and Born charges with their ground state (24 atoms, 24 k-points, further k-points of its own for the field's response): 46 s on 16 vCPUs (Intel Xeon)."]}}